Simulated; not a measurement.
{"formula": "CaRhSb2", "space_group": "R3m", "property": "orbital make-up of the electronic states", "method": {"name": "r²SCAN+rVV10, with Löwdin's projections of the states", "program": "our DFT code", "known_error": "In our tests on 61 crystals, our DFT code and VASP agreed within 0.05 eV on a centre and 1 point on a share nine times in ten, but another choice of orbitals often changes a share by 10 to 60% of itself, and typically moves a centre by 0.1 eV, or by 0.3 for an early metal's d and 0.7 for a metal's p."}, "notes": ["Our DFT code projects the states on free atoms' orbitals, made orthogonal by Löwdin's method, and our own script averages over energy, so counts and shares are approximate.", "A shell's centre is the mean energy of the middle 80% of its filled states, over all its element's atoms, and its marks are the means around their 10% and 90% points. Its count includes its share of the bonds, so a formally empty shell has one too.", "Energies are from the Fermi level, and states are counted down to −12 eV, or −17 for Sb 5s and Sb 5p. A shell may have gaps between its marks, so its centre is a mean and needn't be a level. Weight in a distant band can pull a mark far out, and the centre too.", "Densities of states are of both spins, and are converged to about 5%, except beside narrow peaks and in dips. Those at the Fermi level are averaged over about 0.1 eV, so beside a steep edge they take in its tail.", "The rest of the states lies in shells that aren't named, such as most elements' outer s, or in no orbital, as between the atoms. Most metals' empty p shells aren't projected on, so their neighbours' counts and shares take in part of that weight.", "The empty d shell of Ca is projected on for the shares, and not for the counts.", "The d shell of Ca is wide enough to take in part of the neighbours' states, so its weight at the Fermi level can be too high.", "These states are calculated without spin–orbit coupling, which would split Sb 5p."], "values": {"filled_shells": {"Rh 4d": {"electrons_per_atom": 8.5, "centre_eV": -2.61, "lower_mark_eV": -4.6, "upper_mark_eV": -1.1}, "Sb 5s": {"electrons_per_atom": 1.7, "centre_eV": -9.6, "lower_mark_eV": -11.2, "upper_mark_eV": -5.5}, "Sb 5p": {"electrons_per_atom": 3.7, "centre_eV": -3.08, "lower_mark_eV": -5.4, "upper_mark_eV": -0.6}}, "states_at_the_fermi_level_per_eV_per_atom": 0.39, "mean_states_per_eV_per_atom_in_ranges_from_the_fermi_level": {"−1.5 to 0 eV": 0.65, "−0.3 to 0 eV": 0.43, "0 to 0.3 eV": 0.32, "0 to 1.5 eV": 0.38}, "shares_at_the_fermi_level_percent": {"Sb 5p": 54, "Rh 4d": 20, "Ca 3d": 16, "Sb 5s": 3, "the rest": 6}, "states_at_the_fermi_level_per_eV_per_atom_of_its_element": {"Ca 3d": 0.26, "Rh 4d": 0.32, "Sb 5s": 0.02, "Sb 5p": 0.42}}, "structure": {"cell": {"a": 4.248, "c": 18.69}, "sites": [["Ca", "3a", 0, 0, 0], ["Rh", "3a", 0, 0, 0.176], ["Sb", "3a", 0, 0, 0.5635], ["Sb", "3a", 0, 0, 0.78]], "relaxed_in": "r²SCAN+rVV10", "starting_structure": "a calculated one from the Alexandria database"}, "ground_state": {"method": "r²SCAN+rVV10", "program": "our DFT code", "energy_above_hull_meV_per_atom": 116, "magnetic_order": "none"}, "notes_on_the_results": {"notes": ["Within 1.5 eV of the Fermi level the density of states, per eV and atom and averaged over about 0.1 eV, is highest (1.08) at −1.40 eV. It stays above half of that from −2.33 to −1.07 eV, which reaches beyond those 1.5 eV. Within 1.5 eV of the Fermi level it is lowest (0.16) at +0.75 eV."]}, "run_times": {"this_property": ["Our DFT code, r²SCAN+rVV10 single point with density of states, 2 runs (4 atoms, 10×10×10 k-mesh, 18×18×18 k-mesh for the density of states): 24 to 29 s each on 16 vCPUs (Intel Xeon).", "Of these, the runs added for the analysis of the shells (methods run: r²SCAN+rVV10) used 6.4 vCPU-minutes.", "Of these, the runs added for the analysis of the Fermi level (methods run: r²SCAN+rVV10) used 7.7 vCPU-minutes.", "A calculation may also rest on runs that weren't added for it."]}}